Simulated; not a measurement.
{"formula": "ZnPdF6", "space_group": "R-3", "property": "point defect", "of": {"defect": "Al on Zn's site"}, "method": {"name": "r²SCAN supercell at one k-point, searched from several starting structures in PBEsol, corrected for its size, and set against HSE06's band edges", "program": "VASP 6.6.1, with our DFT code for the band edges and the permittivity, and pydefect 0.10.1 for the correction"}, "notes": ["Charges from +1 to −3 were calculated, in a supercell of 64 atoms whose images lie 9.9 Å apart. There, at one mean-value k-point, away from Γ, VASP relaxed 17 defect structures with PBEsol, and then, with r²SCAN, the best at each charge that the defect held. A relaxation stops, often at its first step in the second functional, once it is predicted to gain under 4 meV more in the first or 8 meV in the second, and that gain is counted. One that runs out of steps may have up to 50 meV left. The size correction (after Kumagai and Oba) uses a static permittivity of 6.0 to 7.0 by axis.", "Only the nearest neighbours are listed, so longer bonds may be left out.", "The remaining notes are on the crystal's structure and ground state.", "In our tests on compounds of Rh, Ir, Pd, Pt or Au with oxygen or a halogen, the gap in r²SCAN was typically 30 to 50% narrower than HSE06's, which may itself be too wide."], "caution": "Some of these results are doubtful; see the notes after them.", "structure": {"cell": {"a": 4.954, "c": 13.646}, "sites": [["Zn", "3a", 0, 0, 0], ["Pd", "3b", 0, 0, 0.5], ["F", "18f", 0.0102, 0.3594, 0.2485]], "relaxed_in": "r²SCAN", "starting_structure": "a measured one from the Crystallography Open Database"}, "values": {"stable_charges": null, "transition_levels": null, "formation_energy_with_fermi_level_at_valence_band_top_eV": null, "formation_energy_with_fermi_level_in_mid_gap_eV": null}, "ground_state": {"method": "r²SCAN", "program": "our DFT code", "energy_above_hull_meV_per_atom": 0, "magnetic_order": "none"}, "notes_on_the_results": {"notes": ["The band edges are HSE06's, by our DFT code, 3.9 eV apart. Aligned by the mean electrostatic potential, HSE06's valence-band top lies 1.31 eV below r²SCAN's, and its conduction-band bottom 0.46 eV above r²SCAN's, whose gap is 2.09 eV with the supercell's settings. Unless it is said below, a deep level stays put while those edges move, so its depth changes by that edge's shift.", "The defect's levels aren't settled, since at a charge of −2 and −3 a run didn't finish or didn't settle.", "The study goes on without counting those runs of the defect, so none of the numbers below is settled. That leaves no calculated state at a charge of −3, though one there may be stable. It may lie far lower, so any formation energy below may be far too high, and any charge beyond those that were calculated is a guess. As the Fermi level rises through the gap, the defect's charge goes from +1 to 0. (+1/0) lies 2.30 eV above the valence-band top and 1.56 eV below the conduction-band bottom: its electron traps itself on a single Pd (one with 6 F neighbours). That comes from the closed shell's own orbital, counted from the band edge, which avoids the self-interaction that spreads such a carrier. This level moves with that edge, so HSE06's shift is no part of its depth.", "At a charge of +1, it has 6 F at 1.83 Å, where Zn had 6 F at 2.01 Å. At a charge of 0 the defect has the trapped electron. 56% of its orbital is on one Pd, with 23% in all on two F nearby. The Pd's 6 bonds to F, of 1.91 to 1.98 Å, lengthen by between 0.03 and 0.19 Å.", "Formation energy, not settled: 0.31 eV with the Fermi level in mid-gap (−1.62 eV at the valence-band top and 0.68 eV at the conduction-band bottom), under the conditions of growth that favour the defect most, with chemical potentials, counted from the elements at 0 K, of −10.95 eV for Al and −4.76 eV for Zn, in equilibrium with solid AlF₃ from the Materials Project and solid PdF₃ from our own calculations. Where the energy is below zero, the defect would form until it had moved the Fermi level.", "At a charge of 0 the defect can capture a hole from the valence-band top, which frees 2.30 eV. Its luminescence isn't settled, since its levels aren't, so these numbers are only for information. The atoms then move, by 2.1 amu^½ Å in mass-weighted distance, and give 0.78 eV to phonons, so the emission peaks at 1.52 eV. Of that relaxation, 0.21 eV is the correction for the cell's size, mostly for the ions' polarisation beyond it. The motion and its forces are only those within the cell. By the forces that set off that motion, the phonons' mean energy is 52 meV, and so the Huang–Rhys factor is 15. That makes the band 0.48 eV wide at half its height in the cold, and 0.54 eV at 300 K. The two states' parabolas cross 0.74 eV up, which is the classical barrier to capture without light. Any error in HSE06's gap passes into these energies.", "At a charge of −2 and −3 at least one starting structure didn't settle, or rearranged the whole cell, and is left out. At a charge of −1 the extra electrons spread widely from each of the search's usual starting structures that settled in PBEsol, whose conduction band lies too low. So three distorted starting structures were relaxed again at a k-point where that band lies 0.07 eV higher. None gave a settled structure with those electrons localised in the gap. A DX centre isn't ruled out.", "These further numbers aren't settled. A state at a charge of −2 isn't counted, since this method can't put a further, loosely held electron on the same footing as the trapped first one. If it is counted, then by r²SCAN's own states, at +1, 0, −1 and −2, without the trapped one, (0/−2) lies 0.20 eV below the conduction-band bottom. A carrier in a wide orbital is counted from its band edge there, and moves with it from r²SCAN to HSE06. The energy of so spread an electron depends on the cell. At its one k-point, the perfect crystal's lowest empty level lies 0.07 eV above the conduction-band bottom."], "on_the_method": {"known_error": "Twenty donors' levels were 0.15 eV from measured ones on average, but the seven deeper than 0.1 eV were 0.4 off and the worst 1.4; formation energies were 0.5 eV off for Schottky and Frenkel pairs, nearly all in halides, and a like calculation of neutral oxygen vacancies was 0.8 eV off."}}, "run_times": {"this_property": ["Our DFT code, r²SCAN single point (8 atoms, 100 k-points): 5 s on 4 vCPUs (AMD EPYC).", "Our DFT code, HSE06 single point with band energies (8 atoms, 100 k-points, bands at 1 k-point): 22 s on 16 vCPUs (AMD EPYC).", "Our DFT code, r²SCAN single point with band energies (8 atoms, 6×6×6 k-mesh, bands at 4 k-points): 6 s on 4 vCPUs (AMD EPYC).", "Our DFT code, r²SCAN DFPT Γ-point phonons, permittivity and Born charges with their ground state (8 atoms, 196 k-points, further k-points of its own for the field's response): 17 s on 16 vCPUs (AMD EPYC).", "pydefect, finite-size charge corrections, 20 runs: 2 to 3 s each on 4 vCPUs (AMD EPYC), summing to 45 s.", "Its runs, timed or not, include those on the perfect crystal, and any on an element, but not those behind its hull of competing phases."]}}